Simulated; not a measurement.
{"formula": "Mn2GaCr3S8", "space_group": "R-3m", "property": "relaxed structure and formation energy", "method": {"name": "r²SCAN", "program": "dft", "known_error": "On compounds other than oxides and halides in our tests, it missed measured formation enthalpies by 0.06 eV per atom and volumes by 1.6% on average. Its competing phases and elements may have used any of our builds. Put on one zero, their energies agreed within 0.13 meV per atom in nine of ten, but about one magnetic run in fifty ended in another state."}, "notes": ["A learned potential took the relaxation's first steps, and DFT finished it. No distortion of lower symmetry was looked for, except any that an order of spins or orbitals brings, so the crystal may be unstable against one.", "The hull is built from a list of measured and predicted phases of these elements, in the same method. Most of those were relaxed by a learned potential and then loosely by DFT, which in a few left the potential's cell as it was.", "In our tests the cohesive energies of 22 transition metals missed by 0.4 eV per atom on average, and a compound carries its elements' errors in proportion.", "A label such as S1 counts that element's sites, in the structure's order.", "Our list of phases has no other structure of this formula, so none was compared.", "The relaxed crystal is itself among the listed phases, one from the Materials Project.", "Its gap is called direct or indirect in the zone of the magnetic cell, which is twice as large as the crystal's primitive cell and folds its bands.", "r²SCAN can choose the wrong magnetic order, or give one to a crystal that really has none."], "caution": "Some of these results are doubtful; see the notes after them.", "values": {"formation_energy_eV_per_atom": -1.039, "energy_above_hull_meV_per_atom": 22, "cohesive_energy_eV_per_atom": 4.14, "band_gap_eV": 1.11, "gap_is_direct": true, "least_direct_gap_eV": 1.11, "density_g_per_cm3": 3.77, "volume_Å3_per_atom": 18.61, "magnetic_order": "antiferromagnetic", "kind_of_order_is_decided_in_this_method": true, "net_moment_μB_per_formula_unit": 0.0, "dimensions_of_bonding": 3, "is_polar": false, "nearest_neighbours_Å": {"Mn–S": 2.38, "Cr–S": 2.42, "Ga–S": 2.45}, "neighbours": {"Mn": "4 S (3 at 2.38 and 1 at 2.41 Å) [MnS₄ tetrahedron]", "Ga": "6 S at 2.45 Å [GaS₆ octahedron, angles 84 to 96°]", "Cr": "6 S at 2.42 Å [CrS₆ octahedron, angles 84 to 96°]", "S1": "1 Mn at 2.41 Å and 3 Cr at 2.42 Å", "S2": "1 Mn at 2.38 Å, 2 Cr at 2.42 Å and 1 Ga at 2.45 Å"}, "shortest_distances_of_other_pairs_Å": {"Cr–Cr": 3.58, "Ga–Cr": 3.59}, "lowest_mixture_of_other_formulas": [{"formula": "MnCr2S4", "space_group": "Fd-3m", "share_of_atoms": 0.75, "formation_energy_eV_per_atom": -1.108, "structure_is_from": "the Materials Project"}, {"formula": "MnGa2S4", "space_group": "I-4", "share_of_atoms": 0.25, "formation_energy_eV_per_atom": -0.919, "structure_is_from": "the Materials Project"}], "energy_above_that_mixture_meV_per_atom": 22}, "structure": {"cell": {"a": 7.166, "c": 17.578}, "sites": [["Mn", "6c", 0, 0, 0.3752], ["Ga", "3a", 0, 0, 0], ["Cr", "9d", 0.5, 0, 0.5], ["S", "6c", 0, 0, 0.2384], ["S", "18h", 0.1532, 0.8468, 0.088]], "relaxed_in": "r²SCAN", "before_relaxation": {"source": "a calculated one from the Materials Project", "space_group": "R-3m", "cell": {"a": 7.192, "c": 17.64}, "sites": [["Mn", "6c", 0, 0, 0.3749], ["Ga", "3a", 0, 0, 0], ["Cr", "9d", 0.5, 0, 0.5], ["S", "6c", 0, 0, 0.2392], ["S", "18h", 0.1537, 0.8463, 0.0885]]}}, "notes_on_the_results": {"notes": ["Through its 4 S, Mn shares corners with 3 Ga and 9 Cr. Through its 6 S, Ga shares edges with 6 Cr, and corners with 6 Mn. Through its 6 S, Cr shares edges with 2 Ga and 4 Cr, and corners with 6 Mn.", "The formation energy is relative to antiferromagnetic δ-Mn (lower in r²SCAN than its usual form), α-Ga, antiferromagnetic bcc Cr and orthorhombic S₈.", "Without a U, the gap in r²SCAN of a compound with moments on an open d shell can be several times too narrow."]}, "run_times": {"relaxation_and_ground_state": ["The learned potential PET-OMat, first guess at the structure, which DFT may not use (14 atoms): 10 s on 4 vCPUs (AMD EPYC).", "r²SCAN single point, 9 runs (spin-polarised): from 14 s to 21 s (both of those: 14 atoms, 4×4×4 k-mesh, light settings) on 4 vCPUs (AMD EPYC), summing to 2.8 min.", "r²SCAN single point, 4 runs (spin-polarised): from 9 s (14 atoms, 196 k-points) to 25 s (28 atoms, 98 k-points) on 16 vCPUs, summing to 62 s.", "r²SCAN relaxation, 2 runs (spin-polarised): 13 s (28 atoms, 25 k-points, 5 steps) and 19 s (14 atoms, 4×4×4 k-mesh, 6 steps) on 16 vCPUs (AMD EPYC).", "r²SCAN single point with band energies, 2 runs (28 atoms, 98 k-points, spin-polarised): 20 s (bands at 3 k-points) and 66 s (bands at 26 k-points) on 16 vCPUs (Intel Xeon).", "Together these used 60 vCPU-minutes."]}}